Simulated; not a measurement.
{"formula": "BiN2F3", "space_group": "P2_1/m", "property": "band gap under pressure", "method": {"name": "r²SCAN+rVV10, from cells of slightly less and more volume with the shape and atoms relaxed, at 0 K", "program": "dft", "known_error": "In our tests of r²SCAN on nine mostly stiff crystals without moments, the gap's dE/d ln V was on average 1.0 eV from the measured one and its dE/dP 7 meV per GPa, though a soft crystal's error per GPa can be many times that."}, "notes": ["Its molecules, chains or layers are only weakly bound to one another, so the modulus, and any slope per GPa, is rough.", "The slopes leave out spin–orbit coupling, which can change them.", "The remaining notes are on the crystal's structure and ground state.", "Without spin–orbit coupling, the gap in r²SCAN+rVV10 of a compound of Pb, Bi or Po can be far wider than the real one, as it is in PbTe and Bi₂Te₃.", "With spin–orbit coupling a gap in r²SCAN+rVV10 is usually too narrow, so it needn't be nearer the real one than the gap without."], "caution": "The crystal's structure or ground state is in some doubt; see the notes after the results.", "structure": {"cell": {"a": 4.421, "b": 7.145, "c": 6.659, "beta": 86.03}, "sites": [["Bi", "2e", -0.0869, 0.25, 0.0629], ["N", "2e", 0.257, 0.25, 0.4631], ["N", "2e", 0.4801, 0.25, 0.5246], ["F", "2e", 0.399, 0.25, -0.0042], ["F", "4f", -0.0654, 0.0556, 0.8206]], "relaxed_in": "r²SCAN+rVV10", "starting_structure": "a calculated one from the Alexandria database"}, "values": {"gap_slope_with_pressure_meV_per_GPa": -271, "gap_slope_with_log_volume_eV": 2.52, "least_direct_gap_slope_with_log_volume_eV": 2.66, "hydrostatic_bulk_modulus_GPa": 9.3}, "ground_state": {"method": "r²SCAN+rVV10", "program": "dft", "energy_above_hull_meV_per_atom": 102, "band_gap_eV": 5.33, "band_gap_with_spin_orbit_eV": 4.72, "magnetic_order": "none"}, "notes_on_the_results": {"notes": ["With 2% less and more volume (steps of 0.02 in ln V), and the shape and atoms relaxed, the pressure changes by +0.21 and −0.17 GPa, which is a bulk modulus of 9.3 GPa. Each 1% of volume changes a by 0.10%, b by 0.17% and c by 0.75%, and the angles too.", "The r²SCAN+rVV10 gap changes by −49 meV when squeezed and by +52 meV when stretched, so dE/d ln V is 2.52 eV and dE/dP is −271.3 meV per GPa.", "The least direct gap changes by −52 meV when squeezed and by +55 meV when stretched, so its dE/d ln V is 2.66 eV and its dE/dP is −287.0 meV per GPa.", "The remaining notes are on the crystal's structure and ground state.", "The crystal's relaxation moved far from the starting structure."]}, "run_times": {"this_property": ["r²SCAN+rVV10 relaxation in a fixed cell, 9 runs (12 atoms, 200 k-points): from 10 s (1 step) to 26 s (6 steps) on 16 vCPUs (AMD EPYC), summing to 2.6 min.", "r²SCAN+rVV10 single point with band energies, 3 runs (12 atoms, bands at 72 k-points): from 5 s (40 k-points) to 7 s (48 k-points) on 16 vCPUs (AMD EPYC), summing to 18 s.", "Together these used 47 vCPU-minutes."]}}